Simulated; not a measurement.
{"formula": "Zn2TiO4", "space_group": "P4_322", "property": "point defect", "of": {"defect": "interstitial Ti"}, "method": {"name": "HSE06 supercell at one k-point, with the atoms held where r²SCAN left them after a search in PBEsol, and corrected for its size", "program": "VASP 6.6.1, with our DFT code for the band gap and the permittivities, and pydefect 0.10.1 for the correction", "known_error": "This sort of defect wasn't checked systematically, but donors' levels deeper than 0.1 eV were 0.3 eV from measured ones on average, and anion vacancies' 0.5 eV."}, "notes": ["Charges from +4 to +2 were calculated, in a supercell of 112 atoms whose images lie 11.9 Å apart. There, at one mean-value k-point, away from Γ, VASP relaxed ten defect structures with PBEsol, and then, with r²SCAN, the best at each charge that the defect held. A relaxation stops, often at its first step in the second functional, once it is predicted to gain under 4 meV more in the first or 8 meV in the second, and that gain is counted. One that runs out of steps may have up to 50 meV left. The size correction (after Kumagai and Oba) uses a static permittivity of 20 to 27 by axis.", "Where Ti has a partly filled d or f shell, its levels are less sure, since its structures and spins come from semilocal functionals, and a hybrid too can misplace such a shell.", "Each charge's spin was chosen at a k-point that splits degenerate levels, and in PBEsol unless another came close there, so a higher one may be the true one. Only its likeliest places were calculated, so a lower one may have been missed. Only the nearest neighbours are listed, so longer bonds may be left out.", "In such a compound of Ti, HSE06's gap may be too wide as well as too narrow, and the levels' depths err with it.", "The remaining notes are on the crystal's structure and ground state.", "The gap in r²SCAN is typically 20 to 30% too narrow, by our tests."], "caution": "Some of these results are doubtful; see the notes after them.", "values": {"host_band_gap_eV": 4.16, "stable_charges": null, "transition_levels": [{"charges": "+4/+3", "above_valence_band_eV": 2.73, "below_conduction_band_eV": 1.43}, {"charges": "+3/+2", "above_valence_band_eV": null, "below_conduction_band_eV": null}, {"charges": "+2/+1", "above_valence_band_eV": null, "below_conduction_band_eV": null}, {"charges": "+1/0", "above_valence_band_eV": null, "below_conduction_band_eV": null}]}, "structure": {"cell": {"a": 5.999, "c": 8.38}, "sites": [["Zn", "4a", 0, 0.2432, 0], ["Zn", "4c", 0.2534, 0.2534, 0.625], ["Ti", "4b", 0.5, 0.2376, 0], ["O", "8d", 0.0244, 0.2646, 0.2503], ["O", "8d", 0.265, 0.4844, 0.0168]], "relaxed_in": "r²SCAN", "starting_structure": "a measured one from the Crystallography Open Database"}, "ground_state": {"method": "r²SCAN", "program": "our DFT code", "energy_above_hull_meV_per_atom": 13, "magnetic_order": "none"}, "notes_on_the_results": {"notes": ["VASP then ran HSE06 on three of the defect's structures and on the perfect cell, with the atoms held. Those are the states that were stable in r²SCAN or might become so, with any other spin that lay lowest in PBEsol but that neither of the two could hold, and the hybrid hasn't tested any other charge. The valence-band top is the perfect cell's highest level, moved by r²SCAN's step from its k-point to the true top, and the gap of 4.2 eV is HSE06's by our DFT code.", "As the Fermi level rises through the gap, the defect's charge seems to go from +4 to +3, then +2, then +1, then 0. (+4/+3) lies 2.73 eV above the valence-band top and 1.43 eV below the conduction-band bottom. (+3/+2) isn't settled: at a charge of +2, a further electron may well be held like the one before it, but this method can't show by how much. (+2/+1) isn't settled: at a charge of +2, a further electron may well be held like the one before it, but this method can't show by how much. (+1/0) isn't settled: at a charge of +1, a further electron may well be held like the one before it, but this method can't show by how much. It isn't known whether the defect can turn negative.", "Counting from the valence-band top, the study from r²SCAN's energies, in the same gap, has (+4/+3) at 2.98 eV; (+3/+2) not settled; (+2/+1) not settled; (+1/0) not settled. Not all of that study's levels are settled.", "At a charge of +4, it has 5 O at 1.79 to 2.00 Å, and one Zn atom has moved 1.4 Å away from it. At a charge of +3, with one unpaired electron and 89% of the atoms' spin on one Ti, it has 6 O at 1.88 to 2.26 Å, and one Zn atom has moved 1.4 Å away from it.", "In HSE06 some of the charge is in a band at a charge of +2, so that state is left out.", "At a charge of +4, HSE06 leaves a force of 0.8 eV/Å, net of any in the perfect cell, on an atom, so that state might gain up to some tenths of an eV by relaxing.", "These further numbers aren't settled. A state at a charge of +2 isn't counted, since some of the charge is in a band. If it is counted, then by HSE06's own states, at +4, +3 and +2, (+3/+2) lies 0.20 eV below the conduction-band bottom. The energy of so spread an electron depends on the cell. At its one k-point, the perfect crystal's lowest empty level lies 0.00 eV above the conduction-band bottom, and the electron gains up to 0.11 eV by exchange with itself."]}, "run_times": {"this_property": ["Our DFT code, r²SCAN single point (28 atoms, 36 k-points): 11 s on 4 vCPUs (AMD EPYC 9R45).", "Our DFT code, HSE06 single point with band energies (28 atoms, 32 k-points, bands at 3 k-points): 2.1 min on 16 vCPUs (AMD EPYC).", "Our DFT code, r²SCAN single point with band energies (28 atoms, 64 k-points, bands at 4 k-points): 30 s on 4 vCPUs (AMD EPYC).", "Our DFT code, r²SCAN DFPT Γ-point phonons, permittivity and Born charges with their ground state (28 atoms, 64 k-points, further k-points of its own for the field's response): 11 min on 4 vCPUs (Intel Xeon Platinum 8259CL).", "pydefect, finite-size charge corrections, 16 runs: 2 to 3 s each on 4 vCPUs (AMD EPYC), summing to 40 s.", "Its runs, timed or not, include those on the perfect crystal, and the semilocal search for the defect's structures."]}}